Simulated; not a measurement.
{"formula": "CuCrTiS4", "space_group": "Pnma", "property": "Bader charges", "method": {"name": "r²SCAN, with Bader's analysis of the density", "program": "our DFT code", "known_error": "In our tests on over 100 crystals, our DFT code's and VASP's mean charges of an element differed by 0.01 e in the median, and by about 0.3 e at most, in perchlorates, where our DFT code's match a calculation with all the electrons."}, "notes": ["A Bader charge is not an oxidation state: in a salt it's usually smaller, and in an alloy it also counts how the atoms share the space.", "Our own script averages the atoms' charges, and gives any maximum of the density on a bond between two like atoms of a non-metal or metalloid to those atoms.", "The remaining notes are on the crystal's structure and ground state.", "r²SCAN can choose the wrong magnetic order, or give one to a crystal that really has none."], "caution": "The crystal's structure or ground state is in some doubt; see the notes after the results.", "structure": {"cell": {"a": 11.894, "b": 7.087, "c": 5.753}, "sites": [["Cu", "4c", 0.0951, 0.25, 0.4066], ["Cr", "4a", 0, 0, 0], ["Ti", "4c", 0.2489, 0.25, 0.0376], ["S", "4c", 0.0852, 0.25, 0.7892], ["S", "4c", 0.4179, 0.25, 0.2631], ["S", "8d", 0.168, 0.5081, 0.2426]], "relaxed_in": "r²SCAN", "starting_structure": "a calculated one from the Materials Project"}, "values": {"mean_charges_e": {"Cu": 0.57, "Cr": 1.41, "Ti": 1.83, "S": -0.95}, "mean_basin_volumes_Å3": {"Cu": 12.5, "Cr": 9.6, "Ti": 9.2, "S": 22.5}}, "ground_state": {"method": "r²SCAN", "program": "our DFT code", "energy_above_hull_meV_per_atom": 59, "magnetic_order": "antiferromagnetic"}, "notes_on_the_results": {"notes": ["The remaining notes are on the crystal's structure and ground state.", "The crystal lies 59 meV per atom above another structure of this formula, one from the Materials Project in space group Imma.", "Without a U, the gap in r²SCAN of a compound with moments on an open d shell can be several times too narrow."]}, "run_times": {"this_property": ["Our DFT code, r²SCAN single point with Bader charges (56 atoms, 48 k-points, spin-polarised): 3.5 min on 16 vCPUs (Intel Xeon)."]}}